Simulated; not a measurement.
{"formula": "Mn2Al3Si3O11(OH)3", "space_group": "P2_1/m", "property": "relaxed structure and ground state", "method": {"name": "r²SCANh", "program": "dft", "in_general": "The crystal is relaxed with density functional theory in a plane-wave PAW code, using r²SCANh, a hybrid of r²SCAN with a tenth of exact exchange, with spin. DFT starts from a learned potential's guess (PET-MAD or PET-OMat) where that lies near the starting structure, and from the starting structure too where the guess goes far. A few collinear magnetic orders are tried wherever a moment survives, and the relaxation keeps the starting symmetry unless such an order lowers it. All this is at 0 K, for perfectly ordered crystals, without zero-point energy, spin–orbit coupling, a Hubbard U or long-range dispersion forces. Here r²SCAN relaxes each crystal first and searches its magnetic orders. r²SCANh then relaxes it again on a coarser k-mesh, and its energy is corrected to the usual mesh by the change that r²SCAN shows between the two. That leaves an error of about 2 meV per atom in an insulator, and up to 20 in a metal. Where both functionals give a crystal no moments and a gap of over 0.15 eV, and r²SCAN shows that the coarser mesh displaces its structure, that is corrected in the same way.", "caveats": ["This is ideal sursassite. The mineral also holds some Ca, Mg and Fe."]}, "values": {"volume_Å3_per_atom": 9.03, "density_g_per_cm3": 3.69, "formation_energy_eV_per_atom": -2.654, "band_gap_eV": 4.78, "least_direct_gap_eV": 4.78, "magnetic_order": "antiferromagnetic", "net_spin_moment_μB_per_formula_unit": 0.0, "largest_atomic_spin_moment_μB": 4.28}, "structure": {"cell": {"a": 8.624, "b": 5.734, "c": 9.662, "beta": 109.16}, "sites": [["Mn", "2e", 0.2468, 0.25, 0.3276], ["Mn", "2e", 0.3352, 0.25, 0.6879], ["Al", "2a", 0, 0, 0], ["Al", "2b", 0.5, 0, 0], ["Al", "2c", 0, 0, 0.5], ["H", "2e", 0.0544, 0.25, 0.7317], ["H", "2e", 0.2077, 0.25, 0.9683], ["H", "2e", 0.4475, 0.25, 0.176], ["Si", "2e", 0.6566, 0.25, 0.4886], ["Si", "2e", 0.7068, 0.25, 0.806], ["Si", "2e", 0.8071, 0.25, 0.1942], ["O", "2e", 0.0597, 0.25, 0.6309], ["O", "2e", 0.0881, 0.25, 0.9241], ["O", "2e", 0.4126, 0.25, 0.0673], ["O", "2e", 0.4939, 0.25, 0.3512], ["O", "2e", 0.5717, 0.25, 0.893], ["O", "2e", 0.5909, 0.25, 0.6323], ["O", "2e", 0.9124, 0.25, 0.0822], ["O", "2e", 0.9496, 0.25, 0.3602], ["O", "4f", 0.1851, 0.5162, 0.1682], ["O", "4f", 0.2282, 0.5136, 0.4999], ["O", "4f", 0.3088, 0.5221, 0.8323]], "relaxed_in": "r²SCANh", "starting_structure": "a measured one from the Crystallography Open Database", "before_relaxation": {"space_group": "P2_1/m", "cell": {"a": 8.709, "b": 5.794, "c": 9.779, "beta": 108.95}, "sites": [["Mn", "2e", 0.2283, 0.25, 0.3252], ["Mn", "2e", 0.33, 0.25, 0.6869], ["Al", "2a", 0, 0, 0], ["Al", "2b", 0.5, 0, 0], ["Al", "2c", 0, 0, 0.5], ["H", "2e", 0.06, 0.25, 0.731], ["H", "2e", 0.2068, 0.25, 0.966], ["H", "2e", 0.44, 0.25, 0.176], ["Si", "2e", 0.6545, 0.25, 0.4941], ["Si", "2e", 0.7065, 0.25, 0.8067], ["Si", "2e", 0.8072, 0.25, 0.1917], ["O", "2e", 0.0627, 0.25, 0.631], ["O", "2e", 0.0879, 0.25, 0.9272], ["O", "2e", 0.4152, 0.25, 0.0706], ["O", "2e", 0.4888, 0.25, 0.3565], ["O", "2e", 0.5714, 0.25, 0.8935], ["O", "2e", 0.5893, 0.25, 0.6366], ["O", "2e", 0.9141, 0.25, 0.0807], ["O", "2e", 0.9487, 0.25, 0.3515], ["O", "4f", 0.1858, 0.5177, 0.1668], ["O", "4f", 0.2399, 0.5132, 0.4995], ["O", "4f", 0.3093, 0.5246, 0.837]]}}, "measured": ["The calculation began from the structure of COD 9013690 (Nagashima et al., American Mineralogist, 2009, doi:10.2138/am.2009.3223)."], "notes_on_the_results": {"notes": ["Relaxed Mn₂Al₃Si₃O₁₁(OH)₃: space group P2_1/m, 50 atoms in the primitive cell, 9.03 Å³ per atom, 3.69 g/cm³", "Neighbours: Mn1 has 6 O (5 at 2.07 to 2.29 and 1 at 2.68 Å) [MnO₆ octahedron, uneven bonds, angles 67 to 104°; 3 more O at 3.07 to 3.16 Å]. Mn2 has 7 O at 2.15 to 2.44 Å. Al1 and Al2 have 6 O at 1.83 to 1.98 Å [AlO₆ octahedron, angles 82 to 98°]. Al3 has 6 O (2 at 1.87, 2 at 1.92 and 2 at 1.97 Å) [AlO₆ octahedron, angles 81 to 99°]. H1 has 1 O at 0.99 Å, and faces 1 O at 1.78 Å (O–H···O 169°). H2 and H3 have 1 O at 0.98 to 0.99 Å, and face 1 O at 1.61 to 1.71 Å (O–H···O 173 to 177°). Si1, Si2 and Si3 have 4 O at 1.58 to 1.67 Å [SiO₄ tetrahedron, angles 103 to 114°]. O1 has 1 H at 0.99 Å, 2 Al at 1.87 Å (Al–O–Al 100°) and 1 Mn at 2.26 Å. O2 and O3 have 1 H at 0.98 to 0.99 Å and 2 Al at 1.83 to 1.88 Å (Al–O–Al 99 to 103°). O4 has 1 Si at 1.58 Å and 1 Mn at 2.07 Å (Si–O–Mn 134°). O5 has 1 Si at 1.65 Å, 2 Al at 1.98 Å and 1 Mn at 2.33 Å. O6 has 2 Si at 1.65 and 1.66 Å (126° apart) and 1 Mn at 2.44 Å. O7 has 1 Si at 1.62 Å and 2 Al at 1.91 Å. O8 has 1 Si at 1.67 Å, 2 Al at 1.92 Å and 1 Mn at 2.68 Å. O9 and O11 have 1 Si at 1.60 to 1.61 Å, 1 Al at 1.87 to 1.90 Å (Si–O–Al 118 to 121°) and 1 Mn at 2.11 to 2.15 Å. O10 has 1 Si at 1.66 Å, 1 Al at 1.97 Å (Si–O–Al 127°) and 2 Mn at 2.29 and 2.31 Å. The shortest Al–Al distance is 2.87 Å, Si–Si 2.95 Å, Al–Si 2.98 Å, Mn–Si 3.03 Å, Mn–Al 3.20 Å and Mn–Mn 3.31 Å.", "Formation energy: −2.654 eV per atom, from antiferromagnetic δ-Mn (space group Im-3m, not its usual form), fcc Al (space group Fm-3m), H₂ molecules, Si (space group Fd-3m) and O₂ molecules.", "Magnetism: antiferromagnetic, with no net moment. Spins are opposed in all of the Mn1–Mn2 pairs at 3.31 Å and in none at 4.65 Å. The spins form alternating (001) layers, 3.3 to 5.8 Å apart. The moments within atomic spheres, whose radii are about 0.4 of each atom's shortest bond and so grow with it, are Mn1 ±4.17, Mn2 ±4.28, O4 ±0.04 μB. r²SCAN searched the magnetic orders from six collinear starts, and its best with opposed spins was then relaxed in r²SCANh, as were parallel spins. In r²SCANh it lies 3.2 meV per Mn below them. In r²SCAN itself, the best order with opposed spins lies 4.4 meV per Mn below parallel spins.", "r²SCAN had relaxed the crystal to 9.09 Å³ per atom.", "Band gap (r²SCANh): 4.78 eV, direct, at Γ. The valence bands are as high at the zone-boundary point k = (0.5, 0, 0), to within 0.01 eV. On this structure r²SCAN's gap is 3.60 eV, and direct. Here k is in the reciprocal axes of the conventional cell."]}, "run_times": {"this_calculation": ["The learned potential PET-OMat, first guess at the structure, which DFT may not use (50 atoms): 17 s on 4 vCPUs (AMD EPYC).", "r²SCAN single point, 12 runs (50 atoms, spin-polarised): from 7 s (18 k-points, light settings) to 2.4 min (96 k-points) on 16 vCPUs, summing to 6.8 min.", "r²SCAN single point, 2 runs (50 atoms, 8 k-points, spin-polarised): 34 to 46 s each on 4 vCPUs (Intel Xeon).", "r²SCAN relaxation (50 atoms, 24 k-points, spin-polarised, 5 steps): 24 s on 16 vCPUs (AMD EPYC).", "r²SCANh single point, 2 runs (50 atoms, 8 k-points, spin-polarised): 52 s to 2.5 min each on 16 vCPUs.", "PBEsol+U single point, 2 runs (50 atoms, 9 k-points, spin-polarised): 33 to 43 s each on 4 vCPUs (Intel Xeon).", "r²SCANh single point, 2 runs (50 atoms, 8 k-points, spin-polarised): 3.7 to 4.0 min each on 16 vCPUs.", "r²SCANh relaxation, 2 runs (50 atoms, 8 k-points, spin-polarised, 5 steps): 10 to 12 min each on 16 vCPUs.", "r²SCAN single point with band energies, 2 runs (50 atoms, 96 k-points, spin-polarised): 72 s (bands at 20 k-points) and 3.2 min (bands at 61 k-points) on 16 vCPUs (Intel Xeon).", "r²SCANh single point with band energies (50 atoms, 12 k-points, bands at 4 k-points, spin-polarised): 2.4 min on 16 vCPUs (Intel Xeon).", "Together these used 13 vCPU-hours."]}}